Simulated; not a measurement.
{"formula": "Ba2FeTeO6", "space_group": "C2/m", "property": "magnetic ground state among collinear orders", "method": {"name": "r²SCAN+U (U = 2.5 eV on Fe)", "program": "dft", "known_error": "On oxides and halides with a U in our tests, it told rightly whether a magnet has a net moment or is an antiferromagnet in 158 of 184, missed measured ordered moments by 0.3 μB on average, and gave an order to 10 of 11 that really have none. Its competing phases and elements may have used one too. Put on one zero, their energies agreed within 0.13 meV per atom in nine of ten, but about one magnetic run in fifty ended in another state."}, "notes": ["The moments are spins alone, and a site's is that within a sphere whose radius is about 0.4 of its atom's shortest bond.", "The values with spin–orbit coupling rest on a further run, with no atom moved and the spins started along c. All the others leave it out.", "In our tests on oxides, the gap in r²SCAN with a U missed measured ones by 0.5 eV on average, and was about as often too wide as too narrow.", "With a U, an order of the d orbitals can distort a crystal far more than it really does."], "caution": "Some of these results are doubtful; see the notes after them.", "structure": {"cell": {"a": 10.162, "b": 5.891, "c": 10.12, "beta": 108.84}, "sites": [["Ba", "4i", 0.1277, 0, 0.386], ["Ba", "4i", 0.2867, 0, 0.8457], ["Fe", "4i", 0.4003, 0, 0.2103], ["Te", "2a", 0, 0, 0], ["Te", "2d", 0, 0.5, 0.5], ["O", "4i", 0.1833, 0, 0.1348], ["O", "4i", 0.3867, 0, 0.6218], ["O", "8j", 0.0557, 0.2316, 0.893], ["O", "8j", 0.1158, 0.2713, 0.6197]], "relaxed_in": "r²SCAN+U (U = 2.5 eV on Fe)", "starting_structure": "a calculated one from the Alexandria database"}, "values": {"magnetic_order": "antiferromagnetic", "kind_of_order_is_decided_in_this_method": true, "net_moment_μB_per_formula_unit": 0.0, "site_moments_μB": {"Fe": [3.39, -3.39]}, "with_spin_orbit": {"sizes_of_spin_moments_μB": {"Fe": 3.39}}, "without_it_on_the_same_k_points": {"sizes_of_spin_moments_μB": {"Fe": 3.39}}, "list_of_orders": [{"order": "the ground state's order (spins opposed in 2/3 of the Fe–Fe pairs at 5.27 Å, all at 5.55 Å, half at 5.87 Å and all at 5.89 Å)", "energy_meV_per_magnetic_atom": -10.9}, {"order": "spins opposed in 2/3 of the Fe–Fe pairs at 5.27 Å, none at 5.55 Å, half at 5.87 Å and all at 5.89 Å", "energy_meV_per_magnetic_atom": -10.4}, {"order": "spins opposed in 1/3 of the Fe–Fe pairs at 5.27 Å, all at 5.55 Å, all at 5.87 Å and none at 5.89 Å", "energy_meV_per_magnetic_atom": -8.0}, {"order": "spins opposed in 1/3 of the Fe–Fe pairs at 5.27 Å, none at 5.55 Å, all at 5.87 Å and none at 5.89 Å", "energy_meV_per_magnetic_atom": -7.5}, {"order": "spins opposed in all of the Fe–Fe pairs at 5.27 Å, all at 5.55 Å, none at 5.87 Å and none at 5.89 Å", "energy_meV_per_magnetic_atom": -4.8}, {"order": "parallel spins", "energy_meV_per_magnetic_atom": 0}]}, "ground_state": {"method": "r²SCAN+U", "program": "dft", "energy_above_hull_meV_per_atom": 37}, "notes_on_the_results": {"notes": ["By their coarse meshes of k-points, the list's energies can be several meV off.", "The crystal's relaxation began in space group R-3m with 20 atoms in the primitive cell, and didn't keep that symmetry.", "Spins are opposed in 2/3 of the Fe–Fe pairs at 5.27 Å and in all at 5.55 Å. The spins form (110) layers 1.0 to 4.0 Å apart, two up and two down.", "This is the lowest state found from 13 collinear starts. The list's distances and energies, per Fe, are from rougher runs with fewer k-points, on the structure relaxed from parallel spins. With the full k-points, and relaxed only where that promised a gain, this state lies 10.9 meV per Fe below parallel spins. Relaxing this order promised next to no gain, so its structure is the one to which the parallel start relaxed. The list leaves out further states, from −6.9 up.", "The electrons with a U may settle in several states, and this is the lowest that a search found in this cell. The orbitals with a U have less symmetry than the starting structure, and the atoms were free to follow."]}}